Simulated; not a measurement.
{"formula": "PdAuZnAl", "space_group": "F-43m", "property": "orbital make-up of the electronic states", "method": {"name": "r²SCAN, with Löwdin's projections of the states", "program": "our DFT code", "known_error": "In our tests on 61 crystals, our DFT code and VASP agreed within 0.05 eV on a centre and 1 point on a share nine times in ten, but another choice of orbitals often changes a share by 10 to 60% of itself, and typically moves a centre by 0.1 eV, or by 0.3 for an early metal's d and 0.7 for a metal's p."}, "notes": ["Our DFT code projects the states on free atoms' orbitals, made orthogonal by Löwdin's method, and our own script averages over energy, so counts and shares are approximate.", "A shell's centre is the mean energy of the middle 80% of its filled states, over all its element's atoms, and its marks are the means around their 10% and 90% points. Its count includes its share of the bonds, so a formally empty shell has one too.", "In our tests against measurement (in arXiv:1505.05245 and arXiv:2007.11150), r²SCAN put the d states of Zn and Cd 1.6 to 3.2 eV too high.", "Energies are from the Fermi level, and states are counted down to −12 eV, or −17 for Zn 3d and Al 3p. A shell may have gaps between its marks, so its centre is a mean and needn't be a level. Weight in a distant band can pull a mark far out, and the centre too.", "Densities of states are of both spins, and are converged to about 5%, except beside narrow peaks and in dips. Those at the Fermi level are averaged over about 0.1 eV, so beside a steep edge they take in its tail.", "The rest of the states lies in shells that aren't named, such as most elements' outer s, or in no orbital, as between the atoms. Most metals' empty p shells aren't projected on, so their neighbours' counts and shares take in part of that weight.", "These states are calculated without spin–orbit coupling, which would split Au 5d."], "values": {"filled_shells": {"Pd 4d": {"electrons_per_atom": 9.5, "centre_eV": -3.55, "lower_mark_eV": -5.9, "upper_mark_eV": -2.0}, "Au 5d": {"electrons_per_atom": 9.7, "centre_eV": -5.77, "lower_mark_eV": -7.5, "upper_mark_eV": -3.7}, "Zn 3d": {"electrons_per_atom": 10.0, "centre_eV": -7.93, "lower_mark_eV": -8.2, "upper_mark_eV": -6.7}, "Al 3p": {"electrons_per_atom": 2.7, "centre_eV": -4.21, "lower_mark_eV": -8.2, "upper_mark_eV": -0.7}}, "states_at_the_fermi_level_per_eV_per_atom": 0.26, "mean_states_per_eV_per_atom_in_ranges_from_the_fermi_level": {"−1.5 to 0 eV": 0.36, "−0.3 to 0 eV": 0.28, "0 to 0.3 eV": 0.25, "0 to 1.5 eV": 0.21}, "shares_at_the_fermi_level_percent": {"Al 3p": 36, "Pd 4d": 18, "Au 5d": 7, "Zn 3d": 1, "the rest": 39}, "states_at_the_fermi_level_per_eV_per_atom_of_its_element": {"Pd 4d": 0.19, "Au 5d": 0.073, "Zn 3d": 0.007, "Al 3p": 0.37}}, "structure": {"cell": {"a": 6.194}, "sites": [["Pd", "4a", 0, 0, 0], ["Au", "4b", 0.5, 0.5, 0.5], ["Zn", "4c", 0.25, 0.25, 0.25], ["Al", "4d", 0.75, 0.75, 0.75]], "relaxed_in": "r²SCAN", "starting_structure": "a calculated one from the Alexandria database"}, "ground_state": {"method": "r²SCAN", "program": "our DFT code", "energy_above_hull_meV_per_atom": 55, "magnetic_order": "none"}, "notes_on_the_results": {"notes": ["Within 1.5 eV of the Fermi level the density of states, per eV and atom and averaged over about 0.1 eV, is highest (0.58) at the lower end of that range. Within 1.5 eV of the Fermi level it is lowest (0.16) at the upper end of that range."]}, "run_times": {"this_property": ["Our DFT code, r²SCAN single point with density of states (4 atoms, 10×10×10 k-mesh, 18×18×18 k-mesh for the density of states): 15 s on 4 vCPUs (Intel Xeon)."]}}